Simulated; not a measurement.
{"formula": "GdAlO3", "space_group": "Pnma", "property": "a calculation that gave no result", "of": {"calculation": "magnetocrystalline anisotropy", "settings": {"functional": "r2SCAN", "self-consistent": true}}, "method": {"name": "magnetocrystalline anisotropy, for the crystal as relaxed in r²SCAN", "program": "dft"}, "notes": ["The remaining notes are on the crystal's structure and ground state.", "The gap in r²SCAN is typically 20 to 30% too narrow, by our tests.", "r²SCAN can choose the wrong magnetic order, or give one to a crystal that really has none."], "structure": {"cell": {"a": 5.307, "b": 7.444, "c": 5.247}, "sites": [["Gd", "4c", 0.0397, 0.25, 0.491], ["Al", "4a", 0, 0, 0], ["O", "4c", 0.4849, 0.25, 0.5742], ["O", "8d", 0.2147, 0.5394, 0.7152]], "relaxed_in": "r²SCAN", "starting_structure": "a measured one from the Crystallography Open Database"}, "ground_state": {"method": "r²SCAN", "program": "dft", "energy_above_hull_meV_per_atom": 0, "magnetic_order": "antiferromagnetic"}, "notes_on_the_results": {"notes": ["The anisotropy is not settled, since the spins' response to spin–orbit coupling comes out unstable. An unstable response may be the method's fault, or the calculated collinear order may be no minimum."]}, "run_times": {"this_calculation": ["r²SCAN single point with force-theorem magnetic anisotropy, stopped by an error, 3 runs (20 atoms, 54 k-points, spin-polarised): 34 to 49 s each on 16 vCPUs (AMD EPYC), summing to 2.2 min."]}}